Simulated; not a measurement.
{"series": "Cu on C's site in 3C-SiC, at each charge, as a scatterer of heat", "what_changes": "the charge", "about": "These values are gathered from the members' own records, and the series may have further members that aren't given here. A pair of members is compared in the methods that have both. The methods disagree on it if two put it in opposite orders, each by more than any stated margin, and it's otherwise too close to tell if one is within that margin. Signs are counted likewise. A percentage is null where the mean size is within the margin. Agreement between methods doesn't show that they're right.", "quantities": [{"quantity": "the thermal resistivity that 1e20 defects per cm³ add at 300 K, in m K/kW", "methods_and_checks": ["Each value is from VASP's force constants in that method, our T-matrix for one defect, and phono3py's Boltzmann equation, with our own sum over the three lowest branches. HSE06 and PBEsol take part of their force constants from r²SCAN, so the three aren't independent. Scattering by free carriers is left out, and for dopants that give them the measured added resistivity is typically four times r²SCAN's. For other impurities r²SCAN's is typically off by a factor of 1.6, either way. Both missed our pass mark of 1.5. Defects nearly always lower the conductivity, so the tally of signs says little here."], "members": [{"member": "a charge of +3", "note": "In r²SCAN the guest has moved 1.3 Å off the site of the C that it replaces, so it isn't a plain substitution, and is more like an interstitial beside a vacancy.", "r²SCAN": 4.37, "HSE06": 4.43, "PBEsol": 4.89}, {"member": "a charge of +2", "note": "It's rough in r²SCAN, for a reason that its own record gives.", "r²SCAN": 6.14}, {"member": "a charge of 0", "r²SCAN": 3.16, "HSE06": 3.25, "PBEsol": 3.71}], "agreement": {"all methods": {"on_each_member's_sign": {"agree": 2, "disagree": 0}, "on_each_pair's_order": {"agree": 1, "disagree": 0}}, "HSE06 against r²SCAN": {"on_each_member's_sign": {"agree": 2, "disagree": 0}, "on_each_pair's_order": {"agree": 1, "disagree": 0}, "mean_difference": 0.075, "mean_absolute_difference_as_percent_of_the_mean_size": 2.0, "mean_absolute_difference_in_changes_between_members_as_percent_of_their_mean_size": 2.5}, "PBEsol against r²SCAN": {"on_each_member's_sign": {"agree": 2, "disagree": 0}, "on_each_pair's_order": {"agree": 1, "disagree": 0}, "mean_difference": 0.535, "mean_absolute_difference_as_percent_of_the_mean_size": 14.2, "mean_absolute_difference_in_changes_between_members_as_percent_of_their_mean_size": 2.5}}}, {"quantity": "the fall in the conductivity, as a mean over directions, at 300 K with 1e20 defects per cm³, in per cent", "methods_and_checks": ["Each value is from VASP's force constants in that method, our T-matrix for one defect, and phono3py's Boltzmann equation, with our own sum over the three lowest branches. HSE06 and PBEsol take part of their force constants from r²SCAN, so the three aren't independent. Scattering by free carriers is left out, and for dopants that give them the measured added resistivity is typically four times r²SCAN's. For other impurities r²SCAN's is typically off by a factor of 1.6, either way. Both missed our pass mark of 1.5. Defects nearly always lower the conductivity, so the tally of signs says little here."], "members": [{"member": "a charge of +3", "note": "In r²SCAN the guest has moved 1.3 Å off the site of the C that it replaces, so it isn't a plain substitution, and is more like an interstitial beside a vacancy.", "r²SCAN": 67.6, "HSE06": 69.6, "PBEsol": 69.4}, {"member": "a charge of +2", "note": "It's rough in r²SCAN, for a reason that its own record gives.", "r²SCAN": 74.5}, {"member": "a charge of 0", "r²SCAN": 60.1, "HSE06": 62.7, "PBEsol": 63.2}], "agreement": {"margin": 1.0, "all methods": {"on_each_member's_sign": {"agree": 2, "disagree": 0}, "on_each_pair's_order": {"agree": 1, "disagree": 0}}, "HSE06 against r²SCAN": {"on_each_member's_sign": {"agree": 2, "disagree": 0}, "on_each_pair's_order": {"agree": 1, "disagree": 0}, "mean_difference": 2.3, "mean_absolute_difference_as_percent_of_the_mean_size": 3.6, "mean_absolute_difference_in_changes_between_members_as_percent_of_their_mean_size": 8.0}, "PBEsol against r²SCAN": {"on_each_member's_sign": {"agree": 2, "disagree": 0}, "on_each_pair's_order": {"agree": 1, "disagree": 0}, "mean_difference": 2.45, "mean_absolute_difference_as_percent_of_the_mean_size": 3.8, "mean_absolute_difference_in_changes_between_members_as_percent_of_their_mean_size": 17.3}}}, {"quantity": "the guest's mean stiffness against being moved alone, as a change in per cent from that of the atom that it replaces", "methods_and_checks": ["Each value is from VASP's force constants in that method, our T-matrix for one defect, and phono3py's Boltzmann equation, with our own sum over the three lowest branches. HSE06 and PBEsol take part of their force constants from r²SCAN, so the three aren't independent. Scattering by free carriers is left out, and for dopants that give them the measured added resistivity is typically four times r²SCAN's. For other impurities r²SCAN's is typically off by a factor of 1.6, either way. Both missed our pass mark of 1.5."], "members": [{"member": "a charge of +3", "note": "In r²SCAN the guest has moved 1.3 Å off the site of the C that it replaces, so it isn't a plain substitution, and is more like an interstitial beside a vacancy.", "r²SCAN": -49.0, "HSE06": -51.0, "PBEsol": -49.0}, {"member": "a charge of +2", "note": "It's rough in r²SCAN, for a reason that its own record gives.", "r²SCAN": -49.0}, {"member": "a charge of 0", "r²SCAN": -26.0, "HSE06": -33.0, "PBEsol": -31.0}], "agreement": {"margin": 2.0, "all methods": {"on_each_member's_sign": {"agree": 2, "disagree": 0}, "on_each_pair's_order": {"agree": 1, "disagree": 0}}, "HSE06 against r²SCAN": {"on_each_member's_sign": {"agree": 2, "disagree": 0}, "on_each_pair's_order": {"agree": 1, "disagree": 0}, "mean_difference": -4.5, "mean_absolute_difference_as_percent_of_the_mean_size": 12.0, "mean_absolute_difference_in_changes_between_members_as_percent_of_their_mean_size": 21.7}, "PBEsol against r²SCAN": {"on_each_member's_sign": {"agree": 2, "disagree": 0}, "on_each_pair's_order": {"agree": 1, "disagree": 0}, "mean_difference": -2.5, "mean_absolute_difference_as_percent_of_the_mean_size": 6.7, "mean_absolute_difference_in_changes_between_members_as_percent_of_their_mean_size": 21.7}}}]}